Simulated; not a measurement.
{"material": "amorphous Nb₀.₆Si₀.₄O₂.₃ on 4H-SiC", "family": "amorphous insulators on GaN and silicon carbide", "design": {"channel": "4H-SiC", "host": "Nb", "guest": "Si", "share": 0.4, "nitrogen": 0}, "what": "one cell of amorphous Nb₀.₆Si₀.₄O₂.₃", "formula": "Nb18O69Si12", "method": "Quenched from the melt with the learned potential PET-MAD, which also gave the vibrations, and relaxed with its cell in r²SCAN (our DFT code). The gap with vibrations is from one snapshot, so its difference from the gap at rest is noisy. A gap is at Γ. It passes over one filled level for every 20 anions, and up to as many empty ones that are spread over fewer than ten atoms. Our DFT code is version 0.2.0, and VASP is version 6.6.1, in our patched build r10. PET-MAD gives forces in two ways, as the gradient of its energy and by a quicker direct prediction, which needn't agree with it. This cell was quenched with the gradient, and the glasses in the method's own check against measurements with the direct forces. The optical permittivity is from r²SCAN in VASP.", "check_against_measurements": {"summary": "Barriers for holes were compared with 18 photoemission values from three groups, mostly of simple oxides on GaN. A change of insulator within one group's values was 0.63 eV off, against 1.03 eV for predicting no change, but among the metal oxides alone it was hardly better than predicting no change. Barriers for electrons failed the same check (1.6 eV off, no better than no change), and oxynitrides, the interface's own dipole and the other properties are unchecked.", "properties": {"barrier for holes": {"bar": "missed, with an error in a change of 0.63 eV, where 0.5 was allowed and predicting no change gives 1.03", "least_change_taken_as_resolved": "0.65 eV"}}, "failed": {"barrier for electrons": "an error in a change of 1.63 eV, against a bar of 0.50 and 1.60 for predicting no change"}}, "known_limit": "Against 12 measured cases on GaN and SiC, ten of this method's conduction edges were within about 0.8 eV, as often high as low. MgO's was about 3 eV too low, and that of an oxide of Al and Ti 1.5 eV too high. So a change in the barrier for electrons between insulators was no better than predicting none.", "caveats": ["By our own rule, a cell is partly crystallised if its cations' strongest Bragg peak is over half a perfect crystal's. Glassy ones have 0.15 to 0.4 of it, and some lie between.", "The hybrid's gaps of these glasses can miss those of real films by about 2 eV either way. Silica's is 9.9 eV against a measured 8.9 (Afanas'ev and Stesmans, 2000), and MgO's barriers on GaN are 2.3 eV for holes and 0.1 for electrons, against a measured 1.2 and 2.8 (Supardan and colleagues, 2019)."], "quench_ps": 13.8, "partly_crystallised": false, "density_g_cm3": 3.081, "optical_permittivity_zz": 3.091, "gap_ev": {"r2scan": 3.649, "hse06": 4.698, "dielectric_dependent_pbe0": 6.15, "dielectric_dependent_pbe0_with_vibrations": 5.774}, "cations": {"Nb": {"anions_around": 5.222, "median_bond_angstrom": 1.936}, "Si": {"anions_around": 4.0, "median_bond_angstrom": 1.622}}, "largest_force_left_ev_angstrom": 0.031, "structure_from_learned_potential": {"lattice_angstrom": [[11.867, 0.0, 0.0], [0.0, 11.867, 0.0], [0.0, 0.0, 11.867]], "sites_fractional": [["O", 0.3309, 0.5848, 0.6229], ["Nb", 0.3283, 0.6148, 0.7746], ["Nb", 0.1061, 0.7805, 0.6511], ["O", 0.1471, 0.4226, 0.493], ["O", 0.2382, 0.6502, 0.1526], ["O", 0.4607, 0.2085, 0.7349], ["O", 0.4624, 0.7216, 0.7625], ["Nb", 0.5157, 0.3569, 0.7441], ["O", 0.0547, 0.2445, 0.9839], ["O", 0.7127, 0.7981, 0.8], ["Si", 0.1168, 0.7141, 0.1668], ["O", 0.5585, 0.394, 0.248], ["O", 0.6657, 0.4778, 0.4175], ["O", 0.3551, 0.6589, 0.9465], ["O", 0.9332, 0.8984, 0.3422], ["Nb", 0.4023, 0.6164, 0.4676], ["O", 0.2687, 0.1517, 0.1303], ["O", 0.4614, 0.9778, 0.7306], ["Si", 0.7025, 0.9599, 0.5763], ["O", 0.4872, 0.5923, 0.3299], ["O", 0.4618, 0.7647, 0.1523], ["Nb", 0.942, 0.5914, 0.9646], ["O", 0.0619, 0.4742, 0.9593], ["O", 0.5586, 0.9587, 0.1276], ["Si", 0.55, 0.0132, 0.0021], ["O", 0.2094, 0.716, 0.7699], ["O", 0.8035, 0.7151, 0.4678], ["O", 0.6404, 0.3864, 0.0405], ["Si", 0.7497, 0.6675, 0.1504], ["O", 0.4464, 0.2828, 0.0962], ["Nb", 0.8633, 0.8522, 0.7789], ["O", 0.028, 0.8793, 0.7454], ["O", 0.4539, 0.5024, 0.0906], ["O", 0.8632, 0.3242, 0.0698], ["O", 0.2397, 0.8649, 0.6126], ["O", 0.6321, 0.0797, 0.5951], ["O", 0.4396, 0.0957, 0.9906], ["Nb", 0.5557, 0.8428, 0.7683], ["O", 0.8179, 0.5914, 0.0607], ["O", 0.2225, 0.2442, 0.3651], ["O", 0.2634, 0.3419, 0.6418], ["Si", 0.803, 0.0866, 0.9495], ["Nb", 0.1086, 0.5428, 0.3781], ["O", 0.0852, 0.3202, 0.7633], ["O", 0.0744, 0.6937, 0.2976], ["Si", 0.955, 0.2243, 0.0767], ["Nb", 0.3826, 0.6426, 0.0926], ["O", 0.2559, 0.6101, 0.4035], ["Si", 0.3591, 0.1988, 0.0349], ["O", 0.9652, 0.4583, 0.6512], ["O", 0.0352, 0.6694, 0.07], ["Nb", 0.304, 0.3191, 0.4932], ["O", 0.39, 0.4367, 0.4549], ["O", 0.8883, 0.1056, 0.0567], ["Si", 0.5963, 0.5118, 0.3061], ["O", 0.9211, 0.725, 0.6592], ["O", 0.397, 0.9932, 0.5174], ["O", 0.5427, 0.9071, 0.9167], ["O", 0.0668, 0.8064, 0.4947], ["O", 0.7531, 0.5373, 0.6117], ["Si", 0.637, 0.5059, 0.5474], ["Nb", 0.0892, 0.868, 0.3441], ["O", 0.8119, 0.9455, 0.6585], ["Si", 0.5275, 0.3883, 0.1162], ["O", 0.9548, 0.5514, 0.4369], ["Nb", 0.7641, 0.3527, 0.9415], ["O", 0.2436, 0.8886, 0.3921], ["Si", 0.3205, 0.8818, 0.5035], ["Nb", 0.1269, 0.4527, 0.655], ["O", 0.4027, 0.7734, 0.488], ["Nb", 0.1419, 0.351, 0.9003], ["Nb", 0.7906, 0.8213, 0.3631], ["Nb", 0.8996, 0.5905, 0.5786], ["O", 0.1127, 0.4605, 0.2591], ["O", 0.2841, 0.2725, 0.9448], ["O", 0.5821, 0.3936, 0.6066], ["O", 0.8465, 0.9735, 0.8851], ["Nb", 0.1608, 0.1645, 0.2486], ["O", 0.6432, 0.3449, 0.8274], ["O", 0.6737, 0.5784, 0.2182], ["Si", 0.5832, 0.8304, 0.1675], ["O", 0.0232, 0.2224, 0.1958], ["O", 0.6693, 0.0788, 0.9813], ["O", 0.1275, 0.8486, 0.1815], ["O", 0.6379, 0.8256, 0.2911], ["Nb", 0.4762, 0.089, 0.6206], ["O", 0.4105, 0.2074, 0.5207], ["O", 0.6683, 0.7581, 0.0856], ["O", 0.1123, 0.0354, 0.3091], ["O", 0.0992, 0.6117, 0.6131], ["O", 0.5436, 0.6021, 0.5531], ["O", 0.8468, 0.4684, 0.884], ["O", 0.6122, 0.8651, 0.6176], ["O", 0.738, 0.952, 0.4483], ["O", 0.8352, 0.7344, 0.2294], ["O", 0.2086, 0.4909, 0.7979], ["O", 0.8116, 0.2075, 0.8829], ["O", 0.9194, 0.7109, 0.8739], ["O", 0.4342, 0.4729, 0.8042]]}, "structure_after_r2scan": {"lattice_angstrom": [[11.64, 0.141, -0.019], [0.141, 11.701, 0.015], [-0.019, 0.015, 12.321]], "sites_fractional": [["O", 0.3286, 0.591, 0.621], ["Nb", 0.326, 0.6164, 0.7673], ["Nb", 0.103, 0.7816, 0.6435], ["O", 0.1477, 0.4262, 0.4918], ["O", 0.2327, 0.654, 0.148], ["O", 0.4576, 0.2089, 0.7334], ["O", 0.4601, 0.721, 0.7631], ["Nb", 0.5201, 0.3535, 0.7437], ["O", 0.0565, 0.2508, 0.9812], ["O", 0.712, 0.7995, 0.7956], ["Si", 0.1098, 0.7214, 0.1682], ["O", 0.5629, 0.3897, 0.2483], ["O", 0.6691, 0.4603, 0.4229], ["O", 0.35, 0.6565, 0.9404], ["O", 0.9269, 0.9044, 0.3436], ["Nb", 0.4071, 0.6139, 0.4686], ["O", 0.2712, 0.1533, 0.1296], ["O", 0.452, 0.9786, 0.7335], ["Si", 0.6982, 0.9584, 0.578], ["O", 0.497, 0.5882, 0.3398], ["O", 0.4537, 0.7672, 0.1496], ["Nb", 0.9428, 0.5975, 0.9674], ["O", 0.0685, 0.4841, 0.9603], ["O", 0.5616, 0.9559, 0.1207], ["Si", 0.5543, 0.0116, 0.0], ["O", 0.2008, 0.7178, 0.7649], ["O", 0.8035, 0.7151, 0.4652], ["O", 0.6404, 0.3945, 0.0446], ["Si", 0.7546, 0.6598, 0.1597], ["O", 0.4489, 0.284, 0.0992], ["Nb", 0.8645, 0.8534, 0.7747], ["O", 0.0278, 0.8856, 0.734], ["O", 0.4508, 0.507, 0.1001], ["O", 0.8616, 0.3235, 0.0706], ["O", 0.2404, 0.8602, 0.6066], ["O", 0.6299, 0.0832, 0.5972], ["O", 0.442, 0.0978, 0.99], ["Nb", 0.5521, 0.8447, 0.7691], ["O", 0.8224, 0.5875, 0.0677], ["O", 0.2273, 0.2479, 0.3594], ["O", 0.2532, 0.3316, 0.6366], ["Si", 0.8091, 0.0869, 0.9482], ["Nb", 0.1113, 0.5435, 0.3761], ["O", 0.0825, 0.321, 0.7683], ["O", 0.0734, 0.6969, 0.2955], ["Si", 0.9595, 0.2237, 0.0726], ["Nb", 0.3759, 0.6477, 0.0828], ["O", 0.2579, 0.6121, 0.4048], ["Si", 0.3613, 0.2015, 0.0374], ["O", 0.9638, 0.449, 0.6373], ["O", 0.0274, 0.6821, 0.0725], ["Nb", 0.2988, 0.3188, 0.4907], ["O", 0.3917, 0.4338, 0.4617], ["O", 0.8981, 0.1018, 0.0508], ["Si", 0.6052, 0.5021, 0.3128], ["O", 0.9146, 0.727, 0.66], ["O", 0.3962, 0.9921, 0.5203], ["O", 0.5448, 0.9083, 0.9136], ["O", 0.0623, 0.8062, 0.4915], ["O", 0.7587, 0.5357, 0.6065], ["Si", 0.6435, 0.4924, 0.5484], ["Nb", 0.0866, 0.8704, 0.3452], ["O", 0.8096, 0.9469, 0.6572], ["Si", 0.529, 0.3904, 0.1214], ["O", 0.9561, 0.5535, 0.4341], ["Nb", 0.7641, 0.3577, 0.9465], ["O", 0.2432, 0.8872, 0.3937], ["Si", 0.3213, 0.8802, 0.5018], ["Nb", 0.1242, 0.4464, 0.6541], ["O", 0.4097, 0.7724, 0.486], ["Nb", 0.1435, 0.3547, 0.8981], ["Nb", 0.7857, 0.8226, 0.3629], ["Nb", 0.9032, 0.5948, 0.5716], ["O", 0.1208, 0.4585, 0.2628], ["O", 0.288, 0.2774, 0.9476], ["O", 0.5972, 0.3806, 0.6133], ["O", 0.8502, 0.9758, 0.8786], ["Nb", 0.1656, 0.1665, 0.2473], ["O", 0.6379, 0.3432, 0.8392], ["O", 0.6892, 0.5677, 0.2326], ["Si", 0.5789, 0.8276, 0.168], ["O", 0.0276, 0.224, 0.1883], ["O", 0.6747, 0.0776, 0.9831], ["O", 0.1216, 0.8567, 0.1865], ["O", 0.6316, 0.8282, 0.289], ["Nb", 0.4718, 0.0869, 0.6233], ["O", 0.4062, 0.205, 0.5258], ["O", 0.6644, 0.7454, 0.0955], ["O", 0.1141, 0.0396, 0.31], ["O", 0.0905, 0.6106, 0.6108], ["O", 0.5449, 0.5892, 0.5563], ["O", 0.8466, 0.474, 0.8896], ["O", 0.6062, 0.8666, 0.6216], ["O", 0.7278, 0.948, 0.4529], ["O", 0.8364, 0.7343, 0.2344], ["O", 0.2042, 0.4917, 0.7907], ["O", 0.815, 0.2115, 0.8878], ["O", 0.921, 0.7157, 0.8737], ["O", 0.4312, 0.4723, 0.7937]]}, "run_times": ["r²SCAN and HSE06 on the channel's crystal in our DFT code (8 atoms): 8 s on 16 vCPUs (Intel Xeon).", "melt and quench of the insulator on the channel with PET-MAD, 10 runs (279 atoms): 1,383 to 2,145 s each on 16 vCPUs (AMD EPYC).", "r²SCAN relaxation of the stack in our DFT code, 10 runs (375 atoms): 219 to 672 s each on 16 vCPUs (AMD EPYC, Intel Xeon).", "melt, quench and vibrations of the glass with PET-MAD, on its energy's gradient, 6 runs (99 atoms): 3,130 to 3,443 s each on 4 vCPUs (AMD EPYC).", "r²SCAN relaxation of the glass in our DFT code, 6 runs (99 atoms): 164 to 548 s each on 16 vCPUs (AMD EPYC, Intel Xeon).", "levels of the glass in our DFT code, once with HSE06 and twice with dielectric-dependent PBE0, 6 runs (99 atoms): 202 to 544 s each on 16 vCPUs (AMD EPYC, Intel Xeon)."]}